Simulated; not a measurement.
{"formula": "C21H19P", "space_group": "P1", "property": "spin–orbit splittings at the band edges", "method": {"name": "r²SCAN with spin–orbit coupling", "program": "dft", "known_error": "In our tests on 11 semiconductors with no atom heavier than tellurium, r²SCAN's split-off energies were typically 5% under the measured ones (in Carrier and Wei, arXiv:cond-mat/0403409), while its gaps are usually too narrow, and its spin splittings have had only one test against measurement (Sakano et al., arXiv:1205.3005)."}, "notes": ["The bands, and so the gap, were made self-consistent with spin–orbit coupling, with no atom moved.", "Coordinates of k are in the reciprocal axes of the conventional cell.", "The remaining notes are on the crystal's structure and ground state.", "In a crystal of molecules, the gap in r²SCAN+rVV10 was typically 35 to 45% narrower than by G₀W₀ in our tests."], "values": {"r²SCAN_gap_without_the_coupling_eV": 2.88, "r²SCAN_gap_with_the_coupling_eV": 2.88, "valence_top_at": "zone-boundary point k = (0.5, 0, −0.5)", "conduction_bottom_at": "zone-boundary point k = (0, 0.5, −0.5)", "valence_spin_splitting_meV": 0, "valence_spin_splitting_coefficient_α_eV_Å": "under 0.05", "conduction_spin_splitting_meV": 0, "conduction_spin_splitting_coefficient_α_eV_Å": "under 0.05"}, "structure": {"cell": {"a": 5.526, "b": 8.069, "c": 8.996, "alpha": 102.17, "beta": 102.31, "gamma": 92.35}, "sites": [["C", "1a", 0, 0, 0], ["C", "1a", 0.0045, 0.1556, 0.9573], ["C", "1a", 0.0735, 0.7282, 0.3178], ["C", "1a", 0.1363, 0.7965, 0.4781], ["C", "1a", 0.2585, 0.3316, 0.5597], ["C", "1a", 0.3216, 0.2711, 0.418], ["C", "1a", 0.3343, 0.5153, 0.8231], ["C", "1a", 0.4049, 0.4645, 0.6744], ["C", "1a", 0.4688, 0.6045, 0.9626], ["C", "1a", 0.5311, 0.3436, 0.3834], ["C", "1a", 0.5698, 0.938, 0.8656], ["C", "1a", 0.5753, 0.093, 0.8215], ["C", "1a", 0.605, 0.2841, 0.2316], ["C", "1a", 0.6133, 0.538, 0.6378], ["C", "1a", 0.6734, 0.4786, 0.4955], ["C", "1a", 0.6926, 0.8645, 0.2982], ["C", "1a", 0.7531, 0.9309, 0.4582], ["C", "1a", 0.7819, 0.8899, 0.9558], ["C", "1a", 0.7917, 0.2022, 0.8673], ["C", "1a", 0.8518, 0.7622, 0.2258], ["C", "1a", 0.9758, 0.8972, 0.5485], ["H", "1a", 0.0214, 0.9494, 0.6736], ["H", "1a", 0.1673, 0.9628, 0.0683], ["H", "1a", 0.0943, 0.2738, 0.5838], ["H", "1a", 0.1742, 0.2403, 0.9931], ["H", "1a", 0.1981, 0.6471, 0.2644], ["H", "1a", 0.1438, 0.4721, 0.8206], ["H", "1a", 0.2069, 0.1656, 0.3336], ["H", "1a", 0.3097, 0.7687, 0.5469], ["H", "1a", 0.3727, 0.6244, 0.0577], ["H", "1a", 0.3992, 0.8542, 0.8308], ["H", "1a", 0.4093, 0.1289, 0.7515], ["H", "1a", 0.5068, 0.1625, 0.1651], ["H", "1a", 0.5204, 0.8936, 0.2288], ["H", "1a", 0.5678, 0.3766, 0.1581], ["H", "1a", 0.6278, 1.01, 0.5126], ["H", "1a", 0.7271, 0.6455, 0.7187], ["H", "1a", 0.8044, 0.2705, 0.2506], ["H", "1a", 0.7937, 0.3236, 0.8339], ["H", "1a", 0.8344, 0.5383, 0.47], ["P", "1a", 0.7933, 0.684, 0.0134]], "relaxed_in": "r²SCAN+rVV10", "starting_structure": "a measured one from the Crystallography Open Database"}, "ground_state": {"method": "r²SCAN+rVV10", "program": "dft", "energy_above_hull_meV_per_atom": 160, "magnetic_order": "none"}, "notes_on_the_results": {"notes": ["Without the coupling, neither edge is a threefold level that lies clear of the other bands, so no split-off energy is given.", "Spins at the valence edge: the band's two branches lie within 1 meV of each other. Near the zone-boundary point k = (0.5, 0, −0.5) they have no splitting that is linear in k, or one with a coefficient under 0.05 eV Å.", "Spins at the conduction edge: the band's two branches lie within 1 meV of each other. Near the zone-boundary point k = (0, 0.5, −0.5) they have no splitting that is linear in k, or one with a coefficient under 0.05 eV Å.", "The remaining notes are on the crystal's structure and ground state.", "Its volume ends 6% smaller than in the measured structure from which it began. The calculation leaves out thermal and zero-point expansion."]}, "run_times": {"this_property": ["r²SCAN single point, 2 runs (41 atoms): 11 s (24 k-points) and 18 s (112 k-points) on 16 vCPUs (AMD EPYC).", "r²SCAN single point with band energies, 3 runs (41 atoms, 24 k-points): from 10 s (bands at 61 k-points) to 15 s (bands at 30 k-points) on 16 vCPUs (AMD EPYC), summing to 39 s.", "r²SCAN+SOC single point with band energies (41 atoms, 24 k-points, with a search for the band edges over many further k-points): 87 s on 16 vCPUs (AMD EPYC).", "Together these used 41 vCPU-minutes."]}}